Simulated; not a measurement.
{"formula": "Li2CeP2", "space_group": "P-3m1", "property": "Seebeck coefficient against doping and temperature", "of": {"carriers": "electrons"}, "method": {"name": "Boltzmann equation at a constant relaxation time, on r²SCAN's bands with spin–orbit coupling", "program": "The DFT code and BoltzTraP2 26.3.1", "known_error": "In our tests on 18 doped crystals with gaps under 1 eV in r²SCAN, it missed 76 measured coefficients by 24 μV/K in the median, and nine in ten by under 100."}, "notes": ["BoltzTraP2 interpolated the bands from 303 k-points that symmetry leaves distinct, and misses further points near the edges by about 1 meV.", "Each mass is that of one parabolic band with as many electrons and the same conductivity or Seebeck coefficient. Those are of the electrons alone, and count the undoped crystal's own among them.", "The values without an axis are for grains of all orientations side by side.", "While one sign of carrier conducts, the coefficient depends on how the relaxation time changes with energy, and not on its length. The second set of values has scattering in proportion to the density of states, which in doped crystals missed measurements by more, nearly always falling short, and sometimes had the wrong sign.", "Doping only moves the Fermi level in the static crystal's bands, which is crude at 10²¹ per cm³. Phonon drag and polarons are left out, and whether the crystal can be so doped or so heated isn't calculated.", "The remaining notes are on the crystal's structure and ground state.", "r²SCAN leaves the 4f electron of trivalent Ce at the Fermi level, which can make an insulator a metal. A partly filled 4f shell has several states in r²SCAN, and a calculation can end in one that is up to 0.1 eV per atom above the lowest."], "caution": "Some of these results are doubtful; see the notes after them.", "structure": {"cell": {"a": 4.152, "c": 6.656}, "sites": [["Li", "2d", "1/3", "2/3", 0.3787], ["Ce", "1a", 0, 0, 0], ["P", "2d", "1/3", "2/3", 0.7687]], "relaxed_in": "r²SCAN", "starting_structure": "a calculated one from the Materials Project"}, "values": {"net_doping_per_cm3": [1e+18, 1e+19, 1e+20, 1e+21], "seebeck_coefficient_microvolt_per_K": {"300 K": [-890, -692, -493, -297], "600 K": [753, -361, -581, -390], "900 K": [562, 562, 259, -386]}, "seebeck_coefficient_with_scattering_by_density_of_states_microvolt_per_K": {"300 K": [-889, -691, -493, -302], "600 K": [794, 222, -598, -426], "900 K": [546, 556, 491, -355]}, "seebeck_coefficient_by_axis_microvolt_per_K": {"a": {"300 K": [-905, -707, -509, -314], "600 K": [718, -456, -600, -407], "900 K": [553, 547, 159, -402]}, "c": {"300 K": [-848, -650, -451, -251], "600 K": [823, 30, -472, -284], "900 K": [581, 592, 560, -226]}}, "conductivity_over_relaxation_time_1e18_per_ohm_m_s": {"300 K": [0.00048, 0.0048, 0.047, 0.46], "600 K": [0.0086, 0.0053, 0.04, 0.4], "900 K": [0.36, 0.3, 0.12, 0.42]}, "conductivity_over_relaxation_time_by_axis_1e18_per_ohm_m_s": {"a": {"300 K": [0.00052, 0.0052, 0.052, 0.5], "600 K": [0.0086, 0.0064, 0.052, 0.51], "900 K": [0.36, 0.3, 0.14, 0.57]}, "c": {"300 K": [0.00039, 0.0039, 0.039, 0.37], "600 K": [0.0087, 0.0031, 0.018, 0.17], "900 K": [0.35, 0.29, 0.093, 0.12]}}, "undoped_seebeck_coefficient_microvolt_per_K": {"600 K": 790, "900 K": 562}, "undoped_seebeck_coefficient_with_scattering_by_density_of_states_microvolt_per_K": {"600 K": 768, "900 K": 544}, "undoped_seebeck_coefficient_by_axis_microvolt_per_K": {"a": {"600 K": 779, "900 K": 553}, "c": {"600 K": 812, "900 K": 579}}, "undoped_conductivity_over_relaxation_time_1e18_per_ohm_m_s": {"600 K": 0.014, "900 K": 0.36}, "undoped_conductivity_over_relaxation_time_by_axis_1e18_per_ohm_m_s": {"a": {"600 K": 0.014, "900 K": 0.36}, "c": {"600 K": 0.014, "900 K": 0.36}}, "undoped_carriers_of_each_sign_per_cm3": {"600 K": 8.9e+17, "900 K": 2.4e+19}, "fermi_level_above_the_conduction_band_bottom_eV": {"300 K": [-0.22, -0.16, -0.1, -0.04], "600 K": [-0.46, -0.36, -0.24, -0.12], "900 K": [-0.51, -0.49, -0.39, -0.22]}, "conductivity_mass_in_electron_masses": {"300 K": [59, 59, 59, 62], "600 K": [70, 70, 70, 70], "900 K": [69, 69, 69, 69]}, "seebeck_mass_in_electron_masses": {"300 K": [21, 22, 22, 21], "600 K": [22, 22, 22, 22], "900 K": [18, 18, 18, 18]}, "highest_power_factor_over_relaxation_time_1e10_W_per_m_K2_s": {"300 K": 4.0, "600 K": 6.1, "900 K": 6.2}, "doping_at_that_power_factor_per_cm3": {"300 K": 1e+21, "600 K": 1e+21, "900 K": 1e+21}, "seebeck_coefficient_at_that_power_factor_microvolt_per_K": {"300 K": -297, "600 K": -390, "900 K": -386}, "gap_of_these_bands_eV": 0.85}, "ground_state": {"method": "r²SCAN", "program": "dft", "energy_above_hull_meV_per_atom": 10, "magnetic_order": "none"}, "notes_on_the_results": {"notes": ["The undoped crystal's own electrons and holes change the coefficient by 10 μV/K or more up to 10¹⁹ per cm³ at 600 K and up to 10²¹ at 900 K, and the second set's often at heavier doping and lower temperature too. Those values, of which some even have their sign reversed, hang on the gap, and on giving electrons and holes the same relaxation time. r²SCAN usually makes a gap too narrow. HSE06 gives these bands a gap of 1.36 eV.", "The electrons are so heavy that they may hop rather than move in bands, which the calculation assumes.", "The bands have a gap of 0.85 eV, against a gap of 0.92 eV without spin–orbit coupling. r²SCAN puts empty f bands too low and filled ones too high, so these results would be unreliable if the narrow f bands of Ce lay near a band edge, which this calculation doesn't tell.", "Within 0.3 eV of their bottom, the conduction bands have minima at A (one valley), at M (one valley, 0.08 eV higher) and at K (2 valleys, 0.12 eV higher). Valleys with a barrier of under 15 meV between them count as one.", "The electrons are so heavy that their band is probably the f band of Ce, so these values are unreliable.", "The undoped values hang on the gap, and the coefficient above all on the assumption that electrons and holes have the same relaxation time. At 300 K the gap is too wide for the sums to give them.", "The highest power factor is sought among the dopings of 10¹⁷ to 10²¹ per cm³ that give the coefficient the carriers' own sign, and leave the Fermi level within 0.5 eV of the gap. At 300, 600 and 900 K it is still rising at one of those limits.", "The remaining notes are on the crystal's structure and ground state.", "At its size, the gap in r²SCAN is typically 20 to 40% too narrow, by our tests, and can be under half the real one.", "Its Ce comes out tetravalent, with no moment, which is doubtful in a compound without N, O, F or Cl: in our tests Ce was trivalent in all 30 such compounds that had a gap and a measured structure, though most of their formulas ask for that. So the real crystal, if it exists, may have moments on Ce, and then a narrower gap or none, whatever the method's usual error."]}, "run_times": {"this_property": ["r²SCAN+SOC single point with band energies, 3 runs (5 atoms, 240 k-points): from 4 s (bands at 54 k-points) to 10 s (bands at 197 k-points) on 16 vCPUs (AMD EPYC), summing to 21 s.", "BoltzTraP2, band interpolation and Boltzmann transport (5 atoms, 12 bands, 303 irreducible k-points): 9 s on 4 vCPUs (AMD EPYC).", "BoltzTraP2, band interpolation and search for valleys (5 atoms, 12 bands, 303 irreducible k-points): 4 s on 4 vCPUs (AMD EPYC).", "Together these used 6.5 vCPU-minutes."]}}